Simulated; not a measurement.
{"formula": "Pd3InSb8", "space_group": "R-3", "property": "optical response and colour of a metal", "method": {"name": "r²SCAN+rVV10", "program": "dft", "known_error": "In our tests on 21 metals, its reflectance near 633 nm missed the measured one by 4 percentage points in the median, but by 19 to 28 in copper, TiN and AuAl₂, and in an earlier test by 38 in VN."}, "notes": ["The spectrum is that of independent particles, without local fields or spin–orbit coupling. The free electrons' damping isn't calculated, but taken as 0.1 eV. The transitions between bands are smeared by 0.1 eV, and their lifetimes, which would smooth peaks and dips, are left out.", "A reflectance is a flat surface's at normal incidence, and the colour is that of its mirror reflection in daylight. They and ε are means over polarisations. The film is free-standing and has that mean ε, and the sunlight is AM1.5G. The sphere is far smaller than the wavelength, and a value for a range is a mean over photon energy.", "The lowest plasmon is taken as the first energy at which ε₁ rises through zero with an ε₂ under 2, or under 5 if that zero is sharp. The strongest peak of energy loss can lie far higher. Over 8 eV ε₁ often grazes zero, so the plasmon can be many eV wide, and another zero could have counted. Its energy hasn't been tested against measurement."], "structure": {"cell": {"a": 9.364, "c": 11.553}, "sites": [["Pd", "9d", 0.5, 0, 0.5], ["In", "3b", 0, 0, 0.5], ["Sb", "6c", 0, 0, 0.1258], ["Sb", "18f", 0.0012, 0.2676, 0.6337]], "relaxed_in": "r²SCAN+rVV10", "starting_structure": "a calculated one, made by putting other elements into a structure from the Materials Project or the Crystallography Open Database and relaxing it with the learned potential PET-OMat"}, "values": {"unscreened_plasma_energy_of_free_electrons_eV": 3.85, "polarisation_of_plasmon_and_onset": "none, as they are those of the mean ε", "lowest_plasmon_eV": 15.47, "interband_onset_eV": null, "reflectance_percent": {"450 nm": 63, "550 nm": 62, "633 nm": 61, "650 nm": 60}, "permittivity_at_633_nm": {"ε1": 1.3, "ε2": 34}, "interband_ε2": {"0.5 eV": 38, "0.75 eV": 29, "1 eV": 40, "1.25 eV": 39, "1.5 eV": 36, "2 eV": 33, "3 eV": 17, "5 eV": 5.3}, "colour_CIELAB": {"L*": 83, "a*": 0, "b*": -1, "C*": 1}, "sunlight_absorbed_by_an_opaque_piece_percent": 38, "daylight_through_a_10_nm_film_percent": 14, "width_of_hyperbolic_range_eV": 0.0, "absorption_of_a_small_sphere_in_water_um2_per_um3": {"400 to 700 nm": 11, "700 to 1350 nm": 3.6}, "mean_interband_ε2_from_800_to_2500_nm": 36}, "ground_state": {"method": "r²SCAN+rVV10", "program": "dft", "energy_above_hull_meV_per_atom": 57, "magnetic_order": "none"}, "notes_on_the_results": {"notes": ["The free electrons' plasma energy is 3.85 eV (3.9 across c and 3.8 along c). The mean ε₁ first rises through zero at 0.70 eV, but with an ε₂ of 34 that is too damped to count as a plasmon. The lowest zero that is sharp, or has little loss, is the plasmon at 15.47 eV.", "Up to 8 eV, the mean ε₂ of the transitions between bands has a local peak of 42 at 1.1 eV. It is already over 1 at 0.3 eV, the lowest energy that is looked at, so no onset is given. A clear window, in which it stays under 1 just above the plasmon, is looked for only where the plasmon lies under 5 eV.", "At 633 nm, by axis, ε is 3.0 + 34i across c and −2.1 + 34i along c. Depending on the polarisation, it reflects 60% across c and 63% along c, a contrast of 2 points by the unrounded values.", "The absorption of a small sphere of it in water has no strong, clear peak between 0.5 and 5 eV, but rises to 100 μm² per μm³ by 5 eV. The sphere's plasmon needs ε₁ near −3.5 and a small ε₂.", "From 1.44 eV to 1.56 eV, ε₁ is negative for one polarisation and positive for another, and that is the widest of several such stretches. But to count as hyperbolic it has to be larger in size than ε₂ in both, and no such range is 0.05 eV wide. Within that stretch it comes nearest at 1.48 eV, where ε is 4.9 + 38i across c and −0.57 + 35i along c."]}, "run_times": {"this_property": ["r²SCAN+rVV10 single point with independent-particle optics (12 atoms, 250 k-points, 193 bands, k·p interpolation between the k-points): 40 s on 16 vCPUs (AMD EPYC)."]}}